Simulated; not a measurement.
{"formula": "MoPd6Pt", "space_group": "Amm2", "property": "magnetic ground state among collinear orders", "method": {"name": "r²SCAN", "program": "dft", "known_error": "On metals with no moment on V to Ni or in an f shell in our tests, it told rightly whether a magnet has a net moment or is an antiferromagnet in 4 of 7, gave moments to 7 of 18 that have no magnetic order, and made weak magnets' moments several times too large. Its competing phases and elements may have used any of our builds. Put on one zero, their energies agreed within 0.13 meV per atom in nine of ten, but about one magnetic run in fifty ended in another state."}, "notes": ["The moments are spins alone, and a site's is that within a sphere whose radius is about 0.4 of its atom's shortest bond.", "The values with spin–orbit coupling rest on a further run, with no atom moved and the spins started along c. All the others leave it out.", "The polarisation is averaged over about 0.1 eV."], "caution": "Some of these results are doubtful; see the notes after them.", "structure": {"cell": {"a": 4.479, "b": 5.528, "c": 9.651}, "sites": [["Mo", "2a", 0, 0, 0], ["Pd", "2a", 0, 0, 0.4986], ["Pd", "2b", 0.5, 0, 0.3363], ["Pd", "4d", 0, 0.2493, 0.2486], ["Pd", "4e", 0.5, 0.2471, 0.0858], ["Pt", "2b", 0.5, 0, 0.8418]], "relaxed_in": "r²SCAN", "starting_structure": "a calculated one from the Alexandria database"}, "values": {"magnetic_order": "ferromagnetic", "kind_of_order_is_decided_in_this_method": false, "net_moment_μB_per_formula_unit": 0.36, "magnetisation_T": 0.035, "site_moments_μB": {"Mo": 0.26}, "spin_polarisation_at_fermi_level_percent": 12, "with_spin_orbit": {"sizes_of_spin_moments_μB": {"Mo": 0.37}, "net_spin_moment_μB_per_formula_unit": 0.53}, "without_it_on_the_same_k_points": {"sizes_of_spin_moments_μB": {"Mo": 0.43}, "net_spin_moment_μB_per_formula_unit": 0.61}, "list_of_orders": [{"order": "parallel spins", "energy_meV_per_magnetic_atom": 0}, {"order": "no moments", "energy_meV_per_magnetic_atom": 4.0}]}, "ground_state": {"method": "r²SCAN", "program": "dft", "energy_above_hull_meV_per_atom": 74}, "notes_on_the_results": {"notes": ["By their coarse meshes of k-points, the list's energies can be several meV off.", "The magnetic order is undecided, since the lowest states are too close to rank with confidence. One of them has no moments, and the values are for another. DFT often gives a metal weak moments that the real one lacks, so this one's may not be real.", "This is the lowest state found from seven collinear starts. The list's distances and energies, per Mo, are from rougher runs with fewer k-points, on the structure relaxed from parallel spins. With the full k-points, and relaxed only where that promised a gain, the best other state lies 0.9 meV per Mo higher.", "Its states at the Fermi level have no value with spin–orbit coupling, since the ground state and the further runs with it and without it don't all have the same net moment, which may or may not be the coupling's doing."]}}